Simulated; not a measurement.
{"material": "amorphous Ge₇Se₉₃", "family": "selector and phase-change alloys", "design": {"base": "Se", "second": "Ge", "second_percent": 7, "third": null, "third_percent": 0, "fourth": null, "fourth_percent": 0}, "nominal_atomic_percent": {"Ge": 7.0, "Se": 93.0}, "method": "One cell of this glass, which learned potentials quenched from the melt and DFT then relaxed. One cell's values scatter about the glass's. The melts were cooled under a load, which was chosen to bring six trial glasses near their measured densities. So fast a quench leaves more disorder than a real glass has, and the composition may really crystallise or unmix. VASP then calculated the cells in r²SCAN+rVV10 at one k-point, without spin. A cell counts as relaxed if no force is over 0.15 eV/Å. A learned potential proposes how the ions follow a strain or a field, and directions in which it slides are pinned. That can leave one cell's modulus a fifth too high. The moduli are Voigt's averages, an upper bound. Neighbours are counted within 0.4 Å of the sum of their covalent radii but not across four-membered rings, and their means are over the atoms. The mean bond length averages each kind of bond's median. The formation energy is from the elements' crystals and molecules, whose runs had their own cutoff and k-meshes, with no correction. The electrons' responses are plain r²SCAN's. The spectrum is of independent electrons on a finer mesh, with the empty bands raised by HSE06's shift. Tauc's line is fitted where α is 100,000 to 400,000 per cm. The index is at 1550 nm, from that spectrum alone. The index leaves out the defects' absorption, below the Tauc gap or under 0.25 eV in r²SCAN. A nearly gapless cell's index can be a fifth from the others'.", "check_against_measurements": {"summary": "Against measurements on chalcogenide films and glasses, this method's mean error, and its root-mean-square error in a change, were: density 3% low and 4% (32 cases, and 1 with no value); Young's modulus 14% low and 20% (32 cases); index 7% high and 11% (18 cases); dielectric constant κ 4% high and 24% (8 cases, and 2 with no value); Tauc gap 22% low and 29% (27 cases). Over amorphous materials of all sorts, they were 1% high and 2% for 50 bond lengths, and 1% high and 13% for 53 coordination numbers. Between like materials the Tauc gap did no better than predicting no change. There were too few cases to judge dielectric constant κ. No formation energy or thermal conductivity was compared.", "properties": {"density": {"bar": "met", "least_change_taken_as_resolved": "10%"}, "Young's modulus": {"bar": "missed, with an error in a change of 20%, against a bar of 13% and 44% for predicting no change", "least_change_taken_as_resolved": "22%"}, "refractive index": {"bar": "missed, with an error in a change of 11%, against a bar of 3.5% and 22% for predicting no change", "least_change_taken_as_resolved": "13%"}, "mean bond length": {"bar": "missed, with an error in a change of 2.7% among films, against a bar of 2% and 22% for predicting no change", "least_change_taken_as_resolved": "4%"}, "mean coordination number": {"bar": "missed, with an error in a change of 13% (15% among films), against a bar of 10% and 69% for predicting no change", "least_change_taken_as_resolved": "17%"}}, "failed": {"Tauc gap, between like materials": "an error in a change of 29%, against a bar of 9% and 24% for predicting no change"}}, "atoms_in_the_cell": {"Ge": 7, "Se": 93}, "density_g_per_cm3": 4.167, "youngs_modulus_gpa": 11.95, "mean_coordination": 2.14, "mean_bond_length_angstrom": 2.368, "formation_energy_ev_per_atom": 0.033, "static_dielectric_constant": 8.154, "refractive_index": 2.575, "tauc_gap_ev": 1.54, "bulk_modulus_gpa": 10.027, "shear_modulus_gpa": 4.591, "electronic_dielectric_constant": 6.722, "hse06_gap_between_levels_at_gamma_ev": 1.878, "failures": [], "structure_from_the_learned_potential": {"cubic_cell_side_angstrom": 14.571, "positions_angstrom": {"Ge": [[5.827, 10.783, 1.349], [1.266, 1.172, 13.579], [13.149, 10.009, 12.114], [1.355, 14.327, 10.898], [8.273, 10.008, 3.725], [3.608, 4.933, 7.823], [8.766, 12.881, 1.143]], "Se": [[5.223, 7.7, 6.048], [10.287, 0.705, 11.402], [11.612, 4.411, 12.895], [6.247, 9.139, 7.596], [1.499, 4.293, 12.292], [4.704, 13.162, 7.144], [7.538, 14.348, 9.138], [7.299, 9.525, 14.511], [11.237, 5.86, 0.249], [5.74, 5.576, 6.918], [12.0, 12.915, 14.435], [14.233, 7.954, 0.138], [8.973, 1.859, 12.917], [3.632, 5.193, 0.44], [3.722, 14.342, 5.405], [2.842, 10.56, 6.108], [3.541, 10.444, 0.779], [11.04, 7.19, 6.565], [14.141, 1.067, 3.52], [12.584, 5.781, 11.349], [11.669, 2.236, 10.207], [6.415, 13.024, 0.814], [5.067, 8.714, 9.588], [0.236, 6.211, 12.164], [1.53, 2.597, 9.205], [5.36, 14.191, 3.686], [12.487, 10.891, 9.101], [7.723, 2.932, 7.324], [9.964, 8.436, 9.729], [11.407, 13.899, 5.466], [2.804, 3.788, 5.894], [9.704, 9.767, 11.677], [1.112, 3.358, 14.476], [6.051, 5.182, 11.526], [1.723, 1.03, 2.464], [0.354, 5.864, 8.76], [14.54, 6.249, 6.453], [3.479, 4.989, 2.746], [10.467, 12.983, 7.4], [13.899, 8.568, 2.426], [8.4, 12.11, 6.685], [2.517, 11.631, 2.522], [3.735, 3.334, 9.605], [2.662, 7.076, 3.4], [1.29, 14.105, 0.745], [6.683, 1.642, 12.149], [0.448, 9.888, 13.621], [5.556, 2.906, 13.812], [7.801, 4.51, 4.062], [8.901, 0.496, 2.068], [9.792, 12.646, 13.567], [14.102, 0.779, 12.017], [8.466, 3.991, 1.927], [4.519, 1.391, 0.72], [5.987, 10.581, 3.717], [13.711, 9.041, 9.996], [5.282, 0.212, 8.773], [8.084, 7.091, 9.568], [14.529, 8.564, 6.552], [2.508, 6.805, 8.843], [8.325, 7.787, 2.872], [11.295, 8.996, 13.22], [12.984, 12.365, 4.678], [6.039, 10.419, 12.704], [5.433, 6.779, 0.281], [3.135, 0.737, 12.14], [0.298, 6.635, 3.261], [0.571, 3.066, 6.356], [8.936, 9.917, 6.006], [9.762, 4.064, 7.593], [14.07, 3.271, 4.248], [0.36, 13.276, 5.672], [1.072, 11.728, 7.245], [10.863, 4.07, 1.67], [7.649, 12.182, 10.031], [5.099, 7.084, 12.578], [1.676, 10.099, 4.135], [5.564, 1.782, 2.86], [12.181, 9.188, 6.325], [8.347, 5.493, 11.342], [3.076, 9.911, 9.481], [7.766, 2.308, 5.078], [9.877, 11.284, 2.541], [10.715, 7.765, 2.915], [12.107, 0.656, 0.245], [6.85, 12.588, 12.285], [11.344, 6.147, 4.436], [11.24, 2.286, 7.913], [1.561, 0.316, 8.613], [12.615, 12.153, 11.185], [3.604, 11.784, 10.85], [11.215, 0.701, 2.42], [1.276, 11.996, 11.302]]}}, "structure_relaxed_by_dft": {"cubic_cell_side_angstrom": 14.626, "positions_angstrom": {"Ge": [[5.896, 10.778, 1.352], [1.266, 1.153, 13.701], [13.146, 10.0, 12.144], [1.324, 14.446, 10.944], [8.324, 10.009, 3.712], [3.596, 5.041, 7.903], [8.832, 12.861, 1.149]], "Se": [[5.275, 7.723, 6.115], [10.26, 0.562, 11.427], [11.338, 4.497, 12.7], [6.29, 9.245, 7.611], [1.591, 4.196, 12.481], [4.635, 13.319, 7.225], [7.512, 14.448, 9.222], [7.37, 9.526, 14.545], [11.22, 5.856, 0.076], [5.765, 5.594, 6.982], [12.067, 12.832, 14.511], [14.334, 7.97, 0.059], [8.979, 1.758, 12.95], [3.63, 5.223, 0.549], [3.711, 14.472, 5.443], [2.841, 10.504, 6.199], [3.581, 10.556, 0.821], [11.115, 7.199, 6.612], [14.239, 1.111, 3.541], [12.711, 5.653, 11.231], [11.714, 2.083, 10.305], [6.476, 13.042, 0.858], [5.093, 8.889, 9.605], [0.202, 6.034, 12.238], [1.35, 2.703, 9.176], [5.344, 14.239, 3.719], [12.464, 11.033, 9.142], [7.839, 2.875, 7.242], [10.047, 8.236, 9.919], [11.458, 13.911, 5.526], [2.84, 3.873, 5.961], [9.768, 9.71, 11.76], [1.114, 3.314, 0.036], [5.668, 5.337, 11.486], [1.767, 0.786, 2.575], [0.412, 6.013, 8.754], [0.012, 6.464, 6.443], [3.61, 5.114, 2.876], [10.419, 13.011, 7.413], [14.023, 8.641, 2.343], [8.383, 12.114, 6.658], [2.713, 11.764, 2.627], [3.521, 3.435, 9.707], [2.747, 7.212, 3.471], [1.325, 14.073, 0.735], [6.678, 1.635, 12.216], [0.468, 9.884, 13.541], [5.607, 2.918, 13.887], [7.984, 4.458, 3.92], [8.968, 0.449, 1.994], [9.84, 12.567, 13.621], [14.144, 0.805, 12.138], [8.652, 3.877, 1.805], [4.603, 1.453, 0.791], [6.026, 10.543, 3.723], [13.633, 9.11, 9.978], [5.244, 0.285, 8.868], [8.069, 7.071, 9.639], [14.524, 8.766, 6.553], [2.566, 6.963, 8.878], [8.419, 7.798, 2.85], [11.362, 8.905, 13.305], [13.021, 12.345, 4.756], [6.114, 10.412, 12.735], [5.32, 6.906, 0.225], [3.119, 0.753, 12.209], [0.39, 6.778, 3.276], [0.56, 3.205, 6.248], [8.953, 9.913, 6.01], [9.771, 4.092, 7.84], [14.252, 3.375, 4.076], [0.386, 13.264, 5.682], [1.107, 11.837, 7.33], [11.047, 4.051, 1.548], [7.656, 12.266, 10.07], [4.77, 7.239, 12.635], [1.755, 10.207, 4.17], [5.751, 1.759, 2.899], [12.109, 9.237, 6.291], [7.976, 5.462, 11.422], [3.112, 10.106, 9.483], [8.186, 2.291, 5.026], [9.954, 11.348, 2.63], [10.814, 7.73, 2.924], [12.165, 0.534, 0.187], [6.963, 12.598, 12.381], [11.384, 6.119, 4.465], [11.348, 2.375, 8.014], [1.501, 0.401, 8.654], [12.655, 12.192, 11.276], [3.614, 11.969, 10.909], [11.284, 0.648, 2.36], [1.257, 12.099, 11.288]]}}, "run_times": ["melt and quench on a learned NEP in LAMMPS, and an anneal on PET-MAD-S 1.6, 6 runs (100 atoms): 936 to 1,429 s each on 4 vCPUs (AMD EPYC).", "r²SCAN+rVV10 relaxation in VASP, 6 runs (100 atoms): 506 to 984 s each on 16 vCPUs (AMD EPYC, Intel Xeon).", "r²SCAN response to a field in VASP, 4 runs (100 atoms): 1,114 to 1,847 s each on 16 vCPUs (AMD EPYC, Intel Xeon).", "r²SCAN+rVV10 force constants in VASP, 4 runs (100 atoms): 603 to 764 s each on 16 vCPUs (AMD EPYC).", "r²SCAN+rVV10 elastic constants in VASP, 6 runs (100 atoms): 727 to 1,320 s each on 16 vCPUs (AMD EPYC, Intel Xeon).", "HSE06 levels in VASP, 4 runs (100 atoms): 178 to 355 s each on 16 vCPUs (AMD EPYC).", "r²SCAN optical spectrum in VASP, 4 runs (100 atoms): 421 to 808 s each on 16 vCPUs (AMD EPYC)."]}